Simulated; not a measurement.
{"formula": "Bi6FeP2O14F2", "space_group": "C2/c", "property": "relaxed structure and formation energy", "method": {"name": "r²SCAN+U (U = 2.5 eV on Fe)", "program": "dft", "known_error": "On oxides and halides with a U in our tests, it missed measured formation enthalpies by 0.03 eV per atom and volumes by 1% on average. Its competing phases and elements may have used any of our builds. Put on one zero, their energies agreed within 0.13 meV per atom in nine of ten, but about one magnetic run in fifty ended in another state."}, "notes": ["The values with spin–orbit coupling rest on a further run, with no atom moved and the spins started along c. All the others leave it out. In our tests on four compounds of Pb, formation energies lay 0.12 eV per atom below measured enthalpies on average without the coupling, and 0.03 below with it.", "The hull is built from a list of measured and predicted phases of these elements, in the same method. Most of those were relaxed by a learned potential and then loosely by DFT, which in a few left the potential's cell as it was.", "The energies of the metals with a U, and of O₂, F₂ and Cl₂, each have a shift that is fitted to measured formation enthalpies.", "In our tests on fluorides of Cr and Co, the method favoured the metal's higher valence by about 0.2 eV per metal atom, which bears on the energy above the hull.", "A label such as Bi1 counts that element's sites, in the structure's order.", "Its gap is called direct or indirect in the zone of the magnetic cell, which is twice as large as the crystal's primitive cell and folds its bands.", "In our tests on oxides, the gap in r²SCAN with a U missed measured ones by 0.5 eV on average, and was about as often too wide as too narrow.", "With spin–orbit coupling a gap in r²SCAN+U is usually too narrow, so it needn't be nearer the real one than the gap without.", "r²SCAN+U can choose the wrong magnetic order, or give one to a crystal that really has none."], "caution": "Some of these results are doubtful; see the notes after them.", "values": {"formation_energy_eV_per_atom": -1.867, "energy_above_hull_meV_per_atom": 67, "band_gap_eV": 1.59, "gap_is_direct": true, "least_direct_gap_eV": 1.59, "density_g_per_cm3": 7.25, "volume_Å3_per_atom": 14.97, "magnetic_order": "antiferromagnetic", "kind_of_order_is_decided_in_this_method": true, "net_moment_μB_per_formula_unit": 0.0, "formation_energy_with_spin_orbit_eV_per_atom": -1.757, "band_gap_with_spin_orbit_eV": 1.18, "dimensions_of_bonding": 3, "is_polar": false, "nearest_neighbours_Å": {"P–O": 1.51, "P–F": 1.6, "Fe–O": 1.94, "Bi–O": 2.15}, "neighbours": {"Bi1": "7 O at 2.21 to 2.93 Å [1 more O at 3.09 Å]", "Bi2": "6 O (4 at 2.17 to 2.32 and 2 at 2.84 to 2.92 Å) [2 more O at 3.40 to 3.42 Å]", "Bi3": "6 O at 2.15 to 2.66 Å", "Fe": "6 O (2 at 1.94, 2 at 2.31 and 2 at 2.32 Å, the nearest two 180° apart) [FeO₆ octahedron, uneven bonds, angles 83 to 97°]", "P": "3 O (2 at 1.51 and 1 at 1.53 Å) and 1 F at 1.60 Å", "O1 and O7": "4 Bi (2 at 2.15 to 2.23 and 2 at 2.57 to 2.62 Å, the nearest two 107 to 111° apart)", "O2": "4 Bi (2 at 2.29 and 2 at 2.30 Å)", "O3": "1 Fe at 1.94 Å and 2 Bi at 2.21 and 2.22 Å", "O4": "1 P at 1.51 Å, 1 Fe at 2.31 Å (P–O–Fe 127°) and 2 Bi at 2.92 and 2.93 Å", "O5": "1 P at 1.51 Å, 1 Fe at 2.32 Å (P–O–Fe 142°) and 1 Bi at 2.84 Å", "O6": "4 Bi at 2.21 to 2.51 Å", "O8": "1 P at 1.53 Å and 2 Bi at 2.58 and 2.66 Å", "F": "1 P at 1.60 Å"}, "shortest_distances_of_other_pairs_Å": {"Bi–Bi": 3.45, "Bi–Fe": 3.5}, "lowest_mixture_of_other_formulas": [{"formula": "Bi3O3(PO4)", "space_group": "C2/m", "share_of_atoms": 0.367, "formation_energy_eV_per_atom": -1.83, "structure_is_by_analogy": true}, {"formula": "BiPO4", "space_group": "P2_1/c", "share_of_atoms": 0.28, "formation_energy_eV_per_atom": -2.187, "structure_is_from": "the Materials Project"}, {"formula": "BiOF", "space_group": "P4/nmm", "share_of_atoms": 0.24, "formation_energy_eV_per_atom": -2.0, "structure_is_from": "the Materials Project"}, {"formula": "Fe2O3", "space_group": "R-3c", "share_of_atoms": 0.1, "formation_energy_eV_per_atom": -1.703, "structure_is_from": "the Materials Project"}, {"formula": "Bi", "share_of_atoms": 0.013}], "energy_above_that_mixture_meV_per_atom": 67}, "structure": {"cell": {"a": 16.78, "b": 5.58, "c": 16.849, "beta": 108.42}, "sites": [["Bi", "8f", 0.064, 0.6046, 0.1697], ["Bi", "8f", 0.103, 0.0736, 0.324], ["Bi", "8f", 0.2035, 0.0599, 0.1698], ["Fe", "4a", 0, 0, 0], ["P", "8f", 0.1277, 0.4793, -0.0046], ["O", "4e", 0, 0.2949, 0.25], ["O", "4e", 0, 0.8135, 0.25], ["O", "8f", 0.0691, -0.0339, 0.1159], ["O", "8f", 0.0913, 0.2414, 0.9579], ["O", "8f", 0.0712, 0.3099, 0.4605], ["O", "8f", 0.1675, 0.1967, 0.7593], ["O", "8f", 0.1698, 0.295, 0.2548], ["O", "8f", 0.1658, 0.4771, 0.0906], ["F", "8f", 0.2069, 0.4822, 0.4636]], "relaxed_in": "r²SCAN+U (U = 2.5 eV on Fe)", "before_relaxation": {"source": "a calculated one from the Materials Project", "space_group": "C2/c", "cell": {"a": 16.797, "b": 5.599, "c": 16.981, "beta": 110.01}, "sites": [["Bi", "8f", 0.0616, 0.4895, 0.1729], ["Bi", "8f", 0.1103, 0.0005, 0.3268], ["Bi", "8f", 0.1991, 0.0335, 0.1658], ["Fe", "4a", 0, 0, 0], ["P", "8f", 0.1441, 0.49, 0.0038], ["O", "4e", 0, 0.2856, 0.25], ["O", "4e", 0, 0.7833, 0.25], ["O", "8f", 0.0589, 0.1133, 0.1149], ["O", "8f", 0.0858, 0.2951, 0.9502], ["O", "8f", 0.1002, 0.2809, 0.5146], ["O", "8f", 0.1683, 0.2348, 0.7572], ["O", "8f", 0.1696, 0.2678, 0.259], ["O", "8f", 0.2099, 0.4061, 0.0863], ["F", "8f", 0.1995, 0.4331, 0.4459]]}}, "notes_on_the_results": {"notes": ["DFT reaches this structure both by itself and after a learned potential has taken the relaxation's first steps. No distortion of lower symmetry was looked for, except any that an order of spins or orbitals brings, so the crystal may be unstable against one.", "The crystal's relaxation moved far from the starting structure.", "Through its 7 O, Bi1 shares edges with 7 Bi and 1 Fe, and corners with 1 Bi and 2 P. Through its 6 O, Bi2 shares edges with 5 Bi and 1 Fe, and corners with 3 Bi (Bi–O–Bi 117 to 126°) and 2 P. Through its 6 O, Bi3 shares edges with 6 Bi, and corners with 2 Bi (Bi–O–Bi 122 to 126°), 1 Fe and 1 P. Through its 6 O, Fe shares edges with 4 Bi, and corners with 2 Bi and 4 P. Through its 3 O and 1 F, P shares corners with 5 Bi and 2 Fe.", "The formation energy is relative to rhombohedral Bi, Fe's fitted energy, black P (measured enthalpies usually start from red P or else from white P, which lies higher), O₂'s fitted energy and F₂'s fitted energy.", "No other structure of this formula was found to lie lower.", "Occupations of the d shells' natural orbitals, out of 1 for each spin, with U = 2.5 eV on Fe: Fe, majority 1.00 × 4, 0.97 and minority 0.99, 0.14, 0.05, 0.04 × 2.", "The electrons with a U may settle in several states, and this is the lowest that a search found in this cell.", "Its band edges weren't searched for again with spin–orbit coupling, so its gap with that may be too wide."]}, "run_times": {"relaxation_and_ground_state": ["The learned potential PET-OMat, first guess at the structure, which DFT may not use (50 atoms): 15 s on 4 vCPUs (AMD EPYC).", "r²SCAN+U single point, 21 runs: from 16 s (50 atoms, 16 k-points, light settings) to 6.1 min (100 atoms, 40 k-points, spin-polarised) on 16 vCPUs, summing to 24 min.", "r²SCAN+U search for the lowest filling of the orbitals, 2 runs (50 atoms, 5 k-points, spin-polarised, light settings): 4.8 to 5.0 min each on 4 vCPUs (Intel Xeon).", "r²SCAN+U search for the lowest filling of the orbitals (100 atoms, 4 k-points, spin-polarised, light settings): 5.5 min on 16 vCPUs (Intel Xeon).", "r²SCAN+U relaxation, 2 runs (50 atoms, spin-polarised): 2.6 min (12 k-points, 14 steps) and 5.1 min (16 k-points, 19 steps) on 16 vCPUs (Intel Xeon).", "r²SCAN+U single point with band energies, 3 runs (100 atoms, spin-polarised): from 2.6 min (6 k-points, bands at 13 k-points) to 7.6 min (40 k-points, bands at 36 k-points) on 16 vCPUs (Intel Xeon), summing to 17 min.", "r²SCAN+U+SOC single point with band energies (100 atoms, 6 k-points, bands at 13 k-points): 9.2 min on 16 vCPUs (Intel Xeon).", "Together these used 18 vCPU-hours."]}}